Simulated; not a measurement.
{"formula": "Fr5NpO6", "space_group": "C2/m", "property": "relaxed structure and formation energy", "method": {"name": "r²SCAN+rVV10", "program": "dft", "known_error": "On compounds of Pa to Cm in our tests, with or without rVV10, it missed over 50 measured formation enthalpies by 0.07 to 0.08 eV per atom and 147 volumes by 2.2% on average."}, "notes": ["DFT took every step of the relaxation. No distortion of lower symmetry was looked for, except any that an order of spins or orbitals brings, so the crystal may be unstable against one.", "The values with spin–orbit coupling rest on a further run, with no atom moved. All the others leave it out. With Pa to Cm we haven't tested the coupling's effect on the formation energy against measurement, and it can differ much between functionals and between programs.", "The hull is built from a list of measured and predicted phases of these elements, in the same method. Most of those were relaxed by a learned potential and then loosely by DFT, which in a few left the potential's cell as it was.", "A label such as Fr1 counts that element's sites, in the structure's order.", "The formation energy is relative to bcc Fr (a calculated form, as the solid has never been made), α-Np and O₂ molecules.", "Our list of phases has no other structure of this formula, so none was compared.", "Nearly all the compounds of Fr from which the hull is built are copies of like elements' compounds, so a missing competing phase is likelier than usual.", "Francium and neptunium have no stable isotopes, so this crystal is radioactive.", "Where empty 5f levels set the gap, that in r²SCAN+rVV10 can be far narrower than a hybrid functional's, and we haven't tested it against measurement.", "With spin–orbit coupling a gap in r²SCAN+rVV10 is usually too narrow, so it needn't be nearer the real one than the gap without."], "structure": {"cell": {"a": 7.2, "b": 12.464, "c": 6.943, "beta": 109.47}, "sites": [["Fr", "2a", 0, 0, 0], ["Fr", "4g", 0, 0.3329, 0], ["Fr", "4h", 0, 0.1665, 0.5], ["Np", "2d", 0, 0.5, 0.5], ["O", "4i", 0.3337, 0, 0.6896], ["O", "8j", 0.1744, 0.3861, 0.6781]], "relaxed_in": "r²SCAN+rVV10", "before_relaxation": {"source": "a guess, made by putting other elements into another crystal's structure, with its cell estimated from like compounds, by learned potentials and a fit to DFT's volumes", "space_group": "C2/m", "cell": {"a": 7.31, "b": 12.618, "c": 7.099, "beta": 110.24}, "sites": [["Fr", "2a", 0, 0, 0], ["Fr", "4g", 0, 0.3343, 0], ["Fr", "4h", 0, 0.1672, 0.5], ["Np", "2d", 0, 0.5, 0.5], ["O", "4i", 0.3299, 0, 0.6841], ["O", "8j", 0.1762, 0.3841, 0.6827]]}}, "values": {"formation_energy_eV_per_atom": -2.145, "energy_above_hull_meV_per_atom": 0, "band_gap_eV": 1.5, "gap_is_direct": true, "least_direct_gap_eV": 1.5, "density_g_per_cm3": 8.19, "volume_Å3_per_atom": 24.48, "magnetic_order": "none", "formation_energy_with_spin_orbit_eV_per_atom": -2.185, "band_gap_with_spin_orbit_eV": 1.2, "least_direct_gap_with_spin_orbit_eV": 1.22, "dimensions_of_bonding": 3, "is_polar": false, "nearest_neighbours_Å": {"Np–O": 2.02, "Fr–O": 2.95}, "neighbours": {"Fr1": "6 O (4 at 3.00 and 2 at 3.72 Å)", "Fr2": "6 O (2 at 2.95, 2 at 2.98 and 2 at 3.80 Å) [4 more O at 4.50 to 4.55 Å]", "Fr3": "6 O (2 at 3.06, 2 at 3.09 and 2 at 3.12 Å)", "Np": "6 O (4 at 2.02 and 2 at 2.05 Å) [NpO₆ octahedron]", "O1": "1 Np at 2.05 Å and 5 Fr (2 at 2.95, 2 at 3.12 and 1 at 3.72 Å)", "O2": "1 Np at 2.02 Å and 5 Fr (4 at 2.98 to 3.09 and 1 at 3.80 Å)"}, "lowest_mixture_of_other_formulas": [{"formula": "Fr4NpO5", "space_group": "I4", "share_of_atoms": 0.833, "formation_energy_eV_per_atom": -2.25, "structure_is_by_analogy": true}, {"formula": "Fr2O2", "space_group": "Immm", "share_of_atoms": 0.167, "formation_energy_eV_per_atom": -1.128, "structure_is_by_analogy": true}], "energy_above_that_mixture_meV_per_atom": -83}, "notes_on_the_results": {"notes": ["The relaxed crystal is itself among the listed phases, one built by analogy with a form of Na₅NpO₆.", "No moments survive from a start with parallel spins.", "The band gap is direct, at the zone-boundary point k = (0.5, 0.5, −0.5). The conduction bands are as low at the zone-boundary point k = (0, 1, 0.5), to within 0.01 eV. Here k is in the reciprocal axes of the conventional cell."]}, "run_times": {"relaxation_and_ground_state": ["r²SCAN+rVV10 single point, 2 runs (12 atoms): 52 s (3×3×3 k-mesh) and 88 s (36 k-points, spin-polarised) on 4 vCPUs (Intel Xeon).", "r²SCAN+rVV10 single point, 2 runs (12 atoms): 13 s (135 k-points) and 2.0 min (36 k-points, spin-polarised) on 16 vCPUs.", "r²SCAN+rVV10 relaxation (12 atoms, 36 k-points, 8 steps): 2.1 min on 16 vCPUs (Intel Xeon).", "r²SCAN+rVV10 single point with band energies, 2 runs (12 atoms, 36 k-points): 22 s (bands at 58 k-points) and 26 s (bands at 85 k-points) on 16 vCPUs (Intel Xeon).", "r²SCAN+rVV10+SOC single point with band energies, 2 runs (12 atoms, 3×3×3 k-mesh): 30 s (bands at 10 k-points) and 3.0 min (with a search for the band edges over many further k-points) on 16 vCPUs (AMD EPYC).", "Together these used 2.5 vCPU-hours."]}}